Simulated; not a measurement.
{"formula": "ScNbO4", "space_group": "C2/m", "property": "orbital make-up of the electronic states", "method": {"name": "r²SCAN, with Löwdin's projections of the states", "program": "our DFT code", "known_error": "In our tests on 61 crystals, our DFT code and VASP agreed within 0.05 eV on a centre and 1 point on a share nine times in ten, but another choice of orbitals often changes a share by 10 to 60% of itself, and typically moves a centre by 0.1 eV, or by 0.3 for an early metal's d and 0.7 for a metal's p."}, "notes": ["Our DFT code projects the states on free atoms' orbitals, made orthogonal by Löwdin's method, and our own script averages over energy, so counts and shares are approximate.", "A shell's centre is the mean energy of the middle 80% of its filled states, over all its element's atoms, and its marks are the means around their 10% and 90% points. Its count includes its share of the bonds, so a formally empty shell has one too.", "What a shell has below the lowest energy that is counted, as in the 2s bands of N, O and F, is left out, so its count can be short.", "Energies are from the valence-band top, and states are counted down to −12 eV. A shell may have gaps between its marks, so its centre is a mean and needn't be a level. Weight in a distant band can pull a mark far out, and the centre too.", "The shares of the highest filled and the lowest empty state are means over any states that are degenerate with them. Those within 0.3 eV can differ, since a flatter band nearby can outweigh that state.", "The rest of the states lies in shells that aren't named, such as most elements' outer s, or in no orbital, as between the atoms. Most metals' empty p shells aren't projected on, so their neighbours' counts and shares take in part of that weight.", "The d shell of Sc is wide enough to take in part of the neighbours' states, so its weight in the filled states can be too high.", "The remaining notes are on the crystal's structure and ground state.", "In a wide-gap oxide of Ti, V, Nb, Ta, Mo or W, the gap in r²SCAN is typically 0 to 15% below the measured edge of absorption, by our tests."], "structure": {"cell": {"a": 12.87, "b": 3.901, "c": 6.855, "beta": 107.11}, "sites": [["Sc", "4i", 0.1982, 0, 0.3022], ["Nb", "4i", 0.1015, 0, 0.7195], ["O", "4i", 0.0517, 0, 0.3658], ["O", "4i", 0.1358, 0, 0.9945], ["O", "4i", 0.25, 0, 0.6445], ["O", "4i", 0.3698, 0, 0.3013]], "relaxed_in": "r²SCAN", "starting_structure": "a calculated one from the Open Quantum Materials Database"}, "values": {"filled_shells": {"Sc 3d": {"electrons_per_atom": 1.1, "centre_eV": -2.37, "lower_mark_eV": -3.9, "upper_mark_eV": -0.8}, "Nb 4d": {"electrons_per_atom": 2.5, "centre_eV": -3.18, "lower_mark_eV": -4.3, "upper_mark_eV": -1.6}, "O 2p": {"electrons_per_atom": 4.9, "centre_eV": -1.86, "lower_mark_eV": -3.9, "upper_mark_eV": -0.4}}, "shares_within_0.3_eV_of_the_valence_band_top_percent": {"O 2p": 97, "Sc 3d": 2, "Nb 4d": 1, "the rest": 1}, "shares_within_0.3_eV_of_the_conduction_band_bottom_percent": {"Nb 4d": 69, "Sc 3d": 18, "O 2p": 12, "the rest": 1}, "shares_of_the_highest_filled_state_percent": {"O 2p": 97, "Sc 3d": 2, "the rest": 1}, "shares_of_the_lowest_empty_state_percent": {"Nb 4d": 67, "Sc 3d": 22, "O 2p": 9, "the rest": 1}}, "ground_state": {"method": "r²SCAN", "program": "our DFT code", "energy_above_hull_meV_per_atom": 21, "magnetic_order": "none"}, "notes_on_the_results": {"notes": ["The remaining notes are on the crystal's structure and ground state.", "The crystal lies 21 meV per atom above another structure of this formula, one from the Materials Project in space group P2/c."]}, "run_times": {"this_property": ["Our DFT code, r²SCAN single point with density of states (12 atoms, 196 k-points, 2,025-point k-mesh for the density of states): 31 s on 16 vCPUs (AMD EPYC)."]}}